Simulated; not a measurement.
{"formula": "K2Zn2O3", "space_group": "C2/m", "property": "spin–orbit splittings at the band edges", "method": {"name": "r²SCAN with spin–orbit coupling", "program": "dft", "known_error": "In our tests on 11 semiconductors with no atom heavier than tellurium, r²SCAN's split-off energies were typically 5% under the measured ones (in Carrier and Wei, arXiv:cond-mat/0403409), while its gaps are usually too narrow, and its spin splittings have had only one test against measurement (Sakano et al., arXiv:1205.3005)."}, "notes": ["The bands, and so the gap, were made self-consistent with spin–orbit coupling, with no atom moved.", "The crystal has an inversion, which with time reversal keeps every level twofold, so no band's spins are split.", "The remaining notes are on the crystal's structure and ground state.", "The gap of an oxide of Zn, Cd, In or tetravalent Sn in r²SCAN is often half the real one."], "structure": {"cell": {"a": 11.236, "b": 3.366, "c": 6.697, "beta": 123.8}, "sites": [["K", "4i", 0.4355, 0, 0.6515], ["Zn", "4i", 0.1902, 0, 0.0805], ["O", "2a", 0, 0, 0], ["O", "4i", 0.1973, 0, 0.7729]], "relaxed_in": "r²SCAN", "starting_structure": "a calculated one from the Alexandria database"}, "values": {"r²SCAN_gap_without_the_coupling_eV": 1.99, "r²SCAN_gap_with_the_coupling_eV": 1.99, "valence_top_at": "Γ", "conduction_bottom_at": "Γ", "valence_spin_splitting_meV": 0, "valence_spin_splitting_coefficient_α_eV_Å": 0, "conduction_spin_splitting_meV": 0, "conduction_spin_splitting_coefficient_α_eV_Å": 0}, "ground_state": {"method": "r²SCAN", "program": "dft", "energy_above_hull_meV_per_atom": 6, "magnetic_order": "none"}, "notes_on_the_results": {"notes": ["Without the coupling, neither edge is a threefold level that lies clear of the other bands, so no split-off energy is given."]}, "run_times": {"this_property": ["r²SCAN+SOC single point with band energies (7 atoms, 96 k-points, with a search for the band edges over many further k-points): 9 s on 16 vCPUs (Intel Xeon)."]}}